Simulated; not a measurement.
{"formula": "HgCd3S4", "space_group": "P-43m", "property": "band gap", "method": {"name": "HSE06, without phonons or spin–orbit coupling, but for the values that name the coupling", "program": "dft", "known_error": "In our tests on 150 semiconductors to which it gave 1 to 4 eV, HSE06 missed the measured gap by 0.3 eV on average, and was up to about 1 eV too narrow in ionic ones."}, "notes": ["The change that spin–orbit coupling makes to the gap is from HSE06 made self-consistent with it."], "structure": {"cell": {"a": 5.862}, "sites": [["Hg", "1a", 0, 0, 0], ["Cd", "3c", 0, 0.5, 0.5], ["S", "4e", 0.2518, 0.2518, 0.2518]], "relaxed_in": "r²SCAN+rVV10", "starting_structure": "a calculated one from the Alexandria database"}, "values": {"band_gap_eV": 1.66, "gap_type": "direct", "valence_top_at": "Γ", "conduction_bottom_at": "Γ", "least_direct_gap_eV": 1.66, "band_gap_with_spin_orbit_eV": 1.65, "least_direct_gap_with_spin_orbit_eV": 1.65}, "ground_state": {"method": "r²SCAN+rVV10", "program": "dft", "energy_above_hull_meV_per_atom": 15, "band_gap_eV": 1.03, "band_gap_with_spin_orbit_eV": 1.03, "magnetic_order": "none"}, "run_times": {"this_property": ["HSE06 single point, 2 runs (8 atoms): 6 s (3×3×3 k-mesh) and 13 s (5×5×5 k-mesh) on 16 vCPUs (AMD EPYC).", "HSE06+SOC single point (8 atoms, 3×3×3 k-mesh): 30 s on 16 vCPUs (AMD EPYC).", "Together these used 13 vCPU-minutes."]}}